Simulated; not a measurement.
{"formula": "LiGaS2", "space_group": "Pna2_1", "property": "relaxed structure and ground state", "method": {"name": "vdW-DF3-opt2", "program": "VASP 6.6.1", "in_general": "The crystal is relaxed with density functional theory in VASP, a plane-wave PAW code, using vdW-DF3-opt2, a nonlocal van der Waals functional, with spin. DFT starts from a learned potential's guess (PET-MAD or PET-OMat) where that lies near the starting structure, and from the starting structure too where the guess goes far. A few collinear magnetic orders are tried wherever a moment survives, and the relaxation keeps the starting symmetry unless such an order lowers it. All this is at 0 K, for perfectly ordered crystals, without zero-point energy, spin–orbit coupling or a Hubbard U. VASP gives the energies, forces and stresses, and our own optimiser moves the atoms and the cell, with the stress corrected for the finite cutoff."}, "structure": {"cell": {"a": 6.535, "b": 7.827, "c": 6.246}, "sites": [["Li", "4a", 0.0854, 0.1224, 0], ["Ga", "4a", 0.0744, 0.626, 0.0033], ["S", "4a", 0.0693, 0.6193, 0.372], ["S", "4a", 0.0921, 0.1332, 0.3855]], "relaxed_in": "vdW-DF3-opt2", "starting_structure": "a measured one from the Crystallography Open Database", "before_relaxation": {"space_group": "Pna2_1", "cell": {"a": 6.513, "b": 7.863, "c": 6.218}, "sites": [["Li", "4a", 0.083, 0.123, 0], ["Ga", "4a", 0.0735, 0.626, 0.0068], ["S", "4a", 0.0662, 0.6164, 0.3734], ["S", "4a", 0.0944, 0.1367, 0.392]]}}, "values": {"volume_Å3_per_atom": 19.97, "density_g_per_cm3": 2.93, "formation_energy_eV_per_atom": -1.079, "band_gap_eV": 2.91, "least_direct_gap_eV": 2.91, "magnetic_order": "none"}, "measured": ["Measured at an unlisted temperature: a = 6.513 Å, b = 7.863 Å and c = 6.218 Å (Isaenko et al., Crystal Research and Technology 38, 379, 2003; COD 1531588). The relaxed volume is 0.3% larger. In the measured cell, the relaxed fractional coordinates put every atom within 0.04 Å of its measured place."], "notes_on_the_results": {"notes": ["Relaxed LiGaS₂: space group Pna2_1, 16 atoms in the primitive cell, 19.97 Å³ per atom, 2.93 g/cm³", "Neighbours: Li has 4 S at 2.39 to 2.42 Å [LiS₄ tetrahedron, angles 107 to 113°]. Ga has 4 S (1 at 2.29 and 3 at 2.30 Å) [GaS₄ tetrahedron]. S1 has 2 Ga at 2.29 and 2.30 Å and 2 Li at 2.39 and 2.40 Å. S2 has 2 Ga at 2.30 Å and 2 Li at 2.41 and 2.42 Å. The shortest Li–Ga distance is 3.74 Å, Ga–Ga 3.80 Å and Li–Li 3.83 Å.", "Formation energy: −1.079 eV per atom, from bcc Li (space group Im-3m), α-Ga (space group Cmce) and orthorhombic S₈ (space group Fddd).", "Magnetism: no moments survive from a start with parallel spins.", "Band gap (vdW-DF3-opt2): 2.91 eV, direct, at Γ."]}, "run_times": {"this_calculation": ["VASP, vdW-DF3-opt2 single point, 2 runs (16 atoms): 45 s (72 k-points) and 60 s (3×3×3 k-mesh, spin-polarised, light settings) on 32 vCPUs (AMD EPYC).", "The learned potential PET-OMat, finite-difference Hessian to precondition DFT's relaxation (16 atoms): 13 s on 4 vCPUs (AMD EPYC).", "VASP, vdW-DF3-opt2 relaxation (16 atoms, 3×3×3 k-mesh, 3 steps): 67 s on 32 vCPUs (AMD EPYC).", "VASP, vdW-DF3-opt2 single point with band energies (16 atoms, 36 k-points, bands at 59 k-points): 77 s on 32 vCPUs (AMD EPYC).", "Together these used 2.2 vCPU-hours."]}}